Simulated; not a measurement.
{"formula": "K3TmY2S6", "space_group": "C2/m", "property": "Bader charges", "method": {"name": "r²SCAN+rVV10, with Bader's analysis of the density", "program": "our DFT code", "known_error": "In our tests on ten compounds of lanthanides with 4f in the core, our DFT code's charge on the lanthanide was 0.03 to 0.08 e higher than VASP's, and no other element's differed by more."}, "notes": ["A Bader charge is not an oxidation state: in a salt it's usually smaller, and in an alloy it also counts how the atoms share the space.", "Our own script averages the atoms' charges, and gives any maximum of the density on a bond between two like atoms of a non-metal or metalloid to those atoms.", "The remaining notes are on the crystal's structure and ground state.", "Tm is calculated as trivalent, with its 4f electrons held in the core, so their moment and levels are left out. Its PAW file is pslibrary's, regenerated with an added f projector that was set by agreement with VASP.", "Tm's empty 4f level may really lie below the conduction band, and narrow the gap.", "The gap in r²SCAN+rVV10 is usually too narrow, unless a real 4f level lies inside it."], "structure": {"cell": {"a": 6.933, "b": 12.01, "c": 7.623, "beta": 107.66}, "sites": [["K", "2a", 0, 0, 0], ["K", "4g", 0, 0.3327, 0], ["Tm", "2d", 0, 0.5, 0.5], ["Y", "4h", 0, 0.1666, 0.5], ["S", "4i", 0.2384, 0, 0.7035], ["S", "8j", 0.2325, 0.3352, 0.7033]], "relaxed_in": "r²SCAN+rVV10", "starting_structure": "a calculated one from the Alexandria database"}, "values": {"mean_charges_e": {"K": 0.8, "Tm": 1.99, "Y": 2.04, "S": -1.41}, "mean_basin_volumes_Å3": {"K": 20.5, "Tm": 14.5, "Y": 14.5, "S": 32.9}}, "ground_state": {"method": "r²SCAN+rVV10", "program": "our DFT code", "energy_above_hull_meV_per_atom": 1, "magnetic_order_without_4f_moments": "none"}, "run_times": {"this_property": ["Our DFT code, r²SCAN+rVV10 single point with Bader charges (12 atoms, 135 k-points): 12 s on 16 vCPUs (Intel Xeon)."]}}